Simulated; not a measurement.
{"title": "HF breaking the last Si–O back bond of (*O)SiF(CH₃)₂, on α-cristobalite SiO₂(101) with 4.9 single silanols per nm²", "sort": "cleavage of the last back bond", "process": "chemical etching, by neutral molecules or atoms in a vacuum, with no ions, light or solvent", "equation": "(*O)SiF(CH₃)₂ + HF(g) → *OH + SiF₂(CH₃)₂(g)", "notation": "A star marks an atom that is bound to the rest of the solid, a dot a dangling bond, and (g) one molecule or atom in the gas.", "surface": "α-cristobalite SiO₂(101) with 4.9 single silanols per nm². In place of one OH, a further Si atom with CH₃, CH₃ and F was bound to the surface through O.", "molecules": ["HF, hydrogen fluoride"], "series": [{"series": "A molecule breaks one of a surface atom's bonds (the proton's relay: none; the surface: α-cristobalite SiO₂(101) with 4.9 single silanols per nm²; the site: 1; the bond: to *O (a back bond); the atom's end groups: F(CH₃)₂; the atom's bonds to the solid: 1; the added atom: Si through O)", "what_changes": "the etchant", "here": "HF"}, {"series": "A molecule breaks one of a surface atom's bonds (the etchant: HF; the surface: α-cristobalite SiO₂(101) with 4.9 single silanols per nm²; the site: 1; the bond: to *O (a back bond); the atom's end groups: F(CH₃)₂; the atom's bonds to the solid: 1; the added atom: Si through O)", "what_changes": "the proton's relay", "here": "none"}, {"series": "A molecule breaks one of a surface atom's bonds (the etchant: HF; the proton's relay: none; the surface: α-cristobalite SiO₂(101) with 4.9 single silanols per nm²; the site: 1; the bond: to *O (a back bond); the atom's bonds to the solid: 1; the added atom: Si through O)", "what_changes": "the atom's end groups", "here": "F(CH₃)₂"}], "method": {"slab": "The slab was cut from the bulk crystal, with two sheets of tetrahedra. Its lowest layers are held at the bulk's places, and their cut bonds are capped with H. Its top was annealed with the learned potential PET-MAD-S 1.6, and r²SCAN+rVV10 then chose among several forms. For this record DFT relaxed all but the 40 held atoms of the slab's 121 (Si₃₃C₂H₂₁O₆₄F), in a periodic cell of 12.86 by 12.86 Å at 99° (1.63 nm²) that is 25 Å high. The cell's sides and the held atoms' places were set beforehand, with our DFT code, another plane-wave PAW code.", "dft": "Plane-wave PAW DFT in VASP 6.6.1, with a cutoff of 500 eV, the Γ point alone, Gaussian smearing of 0.01 eV and a dipole correction. Each gas is one molecule in a box, at the same cutoff. The PAW datasets are VASP's C_GW_new, F_GW_new, H_GW, O_GW_new and Si, whose projectors are applied in real space on slabs. Structures were converged on r²SCAN+rVV10's own forces, to 0.03 eV/Å unless a doubt says otherwise, by our optimiser, in which a learned potential only chooses the next point. A few later relaxations took BFGS steps instead. Each energy is then a single point from a fresh start, with its total moment held at a whole number. Where a closed shell on a slab had orbitals that polarise easily, or a narrow gap, a start with opposed moments was tried too, and a triplet if that won, if the gap was narrow or, in r²SCAN+rVV10, if one atom had filled and empty levels close together. A molecule with a small gap was tried at other total moments. Other methods began from r²SCAN+rVV10's moments, and on a slab kept an open shell's total. The lowest state is given, and that search can miss a lower one. The values in HSE06-D3(BJ), rev-vdW-DF2 and RPBE are such single points on r²SCAN+rVV10's structures, and not those methods' own minima or saddles. RPBE has no dispersion term, so can put a state that dispersion binds, as it does a large adsorbed molecule, far too high. Short launches in RPBE start each run, seed its spins, and print the charges of r²SCAN+rVV10's orbitals, which they then hold still. Their energies and forces, of which VASP can warn, aren't used. HSE06's exact exchange is on VASP's coarser grid (PRECFOCK = Fast), which by an estimate puts about 1% of such cases off by 0.02 to 0.05 eV, or over 10% of a small value.", "search": "Paths were searched with the potential PET-MAD (PET-MAD-S 1.6, learned from r²SCAN without spin), with D3(BJ) added. From 1 choice of reacting atoms it relaxed 179 poses with the bonds half made, tried to climb from 26 of them to saddles, and drove the bonds from 16 other starts, and found 29 paths, repeats included. 6 of the lowest paths were then tried in DFT. The record gives one that runs downhill from the gas if there is one, and otherwise the lowest, preferring those without side reactions. Each saddle has a negative curvature in DFT, and was followed down on both sides. A lower path, or another reaction altogether, may exist. Any barrier between the gas and the path's start wasn't searched for in DFT. Beside those counts, a second search from 40 new starts, with another learned potential, offered DFT two further paths. The path that is given came from it. The lowest product was also sought by a second search, from new starts. DFT also relaxed an adsorbed form that was built from a like step's. That gave the adsorbed complex.", "clusters": "A value “on a cluster” is the slab's in HSE06-D3(BJ), plus the named method's less HSE06-D3(BJ)'s on C2H10F2OSi2, which is cut from each structure around the reacting atoms, with H on its 3 cut bonds. A gas is its own cluster. Those runs are PySCF's, all-electron and scalar-relativistic (X2C), with density fitting and no counterpoise correction. The functionals are in x2c-TZVPPall with added diffuse functions, and the VV10 and rVV10 terms are evaluated on densities that were converged without them. CCSD(T) is on restricted Hartree–Fock orbitals in x2c-TZVPPall, with a frozen core, and without the empty natural orbitals that MP2 and HSE06 hardly fill. MP2 adds those orbitals and the step to x2c-QZVPPall with diffuse functions, without extrapolating. Whatever the cluster leaves out, such as most of a molecule's binding by dispersion, stays the hybrid's. In six steps of deposition, ωB97M-V's values on a cluster lay a mean 0.07 eV (6%) from its values on the whole slab in our DFT code, mostly binding more, and 0.19 eV (25%) for one adsorption.", "zero_point_terms": "They are harmonic, from the vibrations of 14 atoms at and around the reacting bonds, with all the others held. DFT's are from central differences of 0.03 Å, which soften the turning of an X–H, so that a free H₂'s or HF's reads up to about 200i cm⁻¹. "}, "known_errors": ["Where 17 saddles from the same search were set against experiments, mostly for small molecules on silicon and metals, r²SCAN+rVV10's energy from the gas was off by 0.38 eV on average (70% of their mean size), and too low in 16. Against seven measured activation energies of eliminations from silanes, halodisilanes and germanes in the gas, r²SCAN+rVV10 with zero-point terms was off by 0.18 eV on average (8%), and missed our mark on the changes between like reactions (0.28 eV off, or about 100% of their mean size). On those molecules ωB97M-V (7%) and CCSD(T) (5%) met our marks. The highest step of one atom's removal didn't predict the measured activation energies of eight whole etches of Si and SiO₂, and missed our mark. Three of those, all by halogens or their atoms, had a stage for which no path to a stable product was found, and the other five were off by 0.8 eV on average (about 80%). These checks, and any counts of repeated searches, are from calculations in our DFT code, another code. The quickest 26 of 28 steps that were searched afresh in both codes had the same sort of outcome, though in one a search found only a part of the path. Their r²SCAN+rVV10 barriers and other energies differed by a mean 0.018 eV (under 2%), and by at most 0.05 eV but for two reaction energies (0.13 and 0.28 eV), whose searches probably found different products. The other 2 weren't compared.", "In a random 44 steps with a whole barrier, a harder search from another seed moved that by a mean 0.04 eV (3%), and lowered no highest saddle by over 0.05 eV, but in two it found only a barrier 0.3 or 0.5 eV (5 or 48%) higher. Of eight with a partial or stray path, it lowered one by 1.05 eV (75% of those barriers' mean). Of 11 with no barrier, it gave a saddle in one. ", "Energies are electronic ones, extrapolated to no smearing, with no zero-point, thermal or entropy terms and no spin–orbit coupling. They hold for this slab and coverage, and the slab's size wasn't varied for this case."], "doubts": ["Some of these results are doubtful; see the notes after them."], "reacting_bonds": {"mechanism_searched": "The reacting Si atom gains F, and the O atom from which it parts gains H.", "site_and_mechanism": "directly", "bonds_to_form": ["Si112–F122", "O111–H123"], "bonds_to_break": ["F122–H123", "Si112–O111"]}, "outcome": "One saddle was found on the path.", "values": [{"quantity": "barrier", "definition": "The energy of the saddle less that of the adsorbed complex. The path itself starts 0.41 eV above the latter, and no barrier between those two was calculated.", "eV": {"r²SCAN+rVV10": 1.32, "CCSD(T) on a cluster": null, "HSE06-D3(BJ)": 1.43, "rev-vdW-DF2": 1.27, "RPBE": 1.39, "ωB97M-V on a cluster": null}, "agreement": "The slab's 3 methods with dispersion span 0.16 eV, or 12% of r²SCAN+rVV10's value.", "zero_point_term_to_add_eV": {"r²SCAN+rVV10": -0.07}}, {"quantity": "saddle's energy from the gas", "definition": "The energy of the saddle less that of the reactants apart. It's negative where the saddle lies below the gas's level.", "eV": {"r²SCAN+rVV10": 0.52, "CCSD(T) on a cluster": 0.8, "HSE06-D3(BJ)": 0.67, "rev-vdW-DF2": 0.54, "RPBE": 0.93, "ωB97M-V on a cluster": 0.66}, "agreement": "The slab's 3 methods with dispersion agree on the sign, and span 0.15 eV, or 29% of r²SCAN+rVV10's value. RPBE, without dispersion, has the same sign as r²SCAN+rVV10.", "zero_point_term_to_add_eV": {"r²SCAN+rVV10": 0.02}}, {"quantity": "reverse barrier", "definition": "The energy of the saddle less that of the path's end.", "eV": {"r²SCAN+rVV10": 1.08, "CCSD(T) on a cluster": 1.23, "HSE06-D3(BJ)": 1.12, "rev-vdW-DF2": 1.02, "RPBE": 1.21, "ωB97M-V on a cluster": 1.13}, "agreement": "The slab's 3 methods with dispersion span 0.10 eV, or 9% of r²SCAN+rVV10's value.", "zero_point_term_to_add_eV": {"r²SCAN+rVV10": -0.06}}, {"quantity": "adsorption energy", "definition": "The energy of the adsorbed complex less that of the reactants apart. It's negative where the gas binds, before it reacts. Only places near the reacting sites were searched.", "eV": {"r²SCAN+rVV10": -0.8, "CCSD(T) on a cluster": null, "HSE06-D3(BJ)": -0.76, "rev-vdW-DF2": -0.73, "RPBE": -0.46, "ωB97M-V on a cluster": null}, "agreement": "The slab's 3 methods with dispersion agree on the sign, and span 0.07 eV, or 9% of r²SCAN+rVV10's value. RPBE, without dispersion, has the same sign as r²SCAN+rVV10.", "zero_point_term_to_add_eV": {"r²SCAN+rVV10": 0.09}}, {"quantity": "reaction energy", "definition": "The energy of the products apart less that of the reactants apart. It's negative where the step releases energy. The surface after was relaxed from this path's end, and may not be in its lowest form.", "eV": {"r²SCAN+rVV10": -0.07, "CCSD(T) on a cluster": 0.06, "HSE06-D3(BJ)": 0.06, "rev-vdW-DF2": -0.05, "RPBE": -0.36, "ωB97M-V on a cluster": 0.03}, "agreement": "The slab's 3 methods with dispersion disagree on the sign, and span 0.13 eV. RPBE, without dispersion, has the same sign as r²SCAN+rVV10. CCSD(T) on a cluster has the opposite sign to r²SCAN+rVV10. ωB97M-V on a cluster has the opposite sign to r²SCAN+rVV10.", "zero_point_term_to_add_eV": {"r²SCAN+rVV10": 0.06}}, {"quantity": "reaction energy before anything leaves", "definition": "The energy of the path's end less that of the reactants apart.", "eV": {"r²SCAN+rVV10": -0.56, "CCSD(T) on a cluster": -0.43, "HSE06-D3(BJ)": -0.45, "rev-vdW-DF2": -0.49, "RPBE": -0.28, "ωB97M-V on a cluster": -0.47}, "agreement": "The slab's 3 methods with dispersion agree on the sign, and span 0.11 eV, or 20% of r²SCAN+rVV10's value. RPBE, without dispersion, has the same sign as r²SCAN+rVV10.", "zero_point_term_to_add_eV": {"r²SCAN+rVV10": 0.07}}, {"quantity": "desorption energy of what leaves", "definition": "The energy of the products apart less that of the path's end. It includes the surface's relaxation afterwards, and no barrier to it was searched for.", "eV": {"r²SCAN+rVV10": 0.49, "CCSD(T) on a cluster": 0.49, "HSE06-D3(BJ)": 0.51, "rev-vdW-DF2": 0.43, "RPBE": -0.08, "ωB97M-V on a cluster": 0.51}, "agreement": "The slab's 3 methods with dispersion agree on the sign, and span 0.08 eV, or 16% of r²SCAN+rVV10's value. RPBE, without dispersion, has the opposite sign to r²SCAN+rVV10.", "zero_point_term_to_add_eV": {"r²SCAN+rVV10": -0.01}}], "rate_constants": {"about": "log₁₀ of rates in s⁻¹ over one saddle at one site, by harmonic transition-state theory. Each takes its method's energies, and r²SCAN+rVV10's quantum vibrations of the atoms that the zero-point terms cover, with those under 50 cm⁻¹ raised to that. The spread is that of the methods with dispersion. It isn't the whole error, since tunnelling, other paths, anharmonic motion and the other atoms' entropy are left out. None is given where a barrier is too low for the theory, or from a molecule that the method binds by under 3kT. They haven't been checked against measurements, and aren't rates of growth or etching.", "tables": [{"of": "From the gas over the saddle. It's for a free site and an ideal gas at 1 Torr, and holds while adsorbed molecules mostly desorb again. None is given where they would mostly fill the site.", "rates": [{"celsius": 250, "log10_per_second": {"r²SCAN+rVV10": -2.3, "CCSD(T) on a cluster": -5.0, "HSE06-D3(BJ)": -3.7, "rev-vdW-DF2": -2.4, "RPBE": -6.2, "ωB97M-V on a cluster": -3.6}, "spread_in_decades": 2.7}, {"celsius": 600, "log10_per_second": {"r²SCAN+rVV10": -0.2, "CCSD(T) on a cluster": -1.9, "HSE06-D3(BJ)": -1.1, "rev-vdW-DF2": -0.3, "RPBE": -2.6, "ωB97M-V on a cluster": -1.0}, "spread_in_decades": 1.7}]}, {"of": "From the adsorbed complex over the saddle. The molecule can desorb instead, so this doesn't rank gases by how readily they react.", "rates": [{"celsius": 25, "log10_per_second": {"r²SCAN+rVV10": -8.0, "HSE06-D3(BJ)": -9.9, "rev-vdW-DF2": -7.0, "RPBE": -9.1}, "spread_in_decades": 2.9}, {"celsius": 250, "log10_per_second": {"r²SCAN+rVV10": 1.2, "HSE06-D3(BJ)": 0.2, "rev-vdW-DF2": 1.8, "RPBE": 0.6}, "spread_in_decades": 1.6}, {"celsius": 600, "log10_per_second": {"r²SCAN+rVV10": 6.2, "HSE06-D3(BJ)": 5.5, "rev-vdW-DF2": 6.5, "RPBE": 5.8}, "spread_in_decades": 1.0}]}, {"of": "Backwards from the path's end over the saddle. The molecule can desorb instead, so this doesn't rank gases by how readily they react.", "rates": [{"celsius": 25, "log10_per_second": {"r²SCAN+rVV10": -5.5, "CCSD(T) on a cluster": -8.1, "HSE06-D3(BJ)": -6.3, "rev-vdW-DF2": -4.6, "RPBE": null, "ωB97M-V on a cluster": -6.4}, "spread_in_decades": 3.5}, {"celsius": 250, "log10_per_second": {"r²SCAN+rVV10": 1.7, "CCSD(T) on a cluster": 0.3, "HSE06-D3(BJ)": 1.3, "rev-vdW-DF2": 2.3, "RPBE": null, "ωB97M-V on a cluster": 1.2}, "spread_in_decades": 2.0}, {"celsius": 600, "log10_per_second": {"r²SCAN+rVV10": 5.6, "CCSD(T) on a cluster": 4.7, "HSE06-D3(BJ)": 5.3, "rev-vdW-DF2": 5.9, "RPBE": null, "ωB97M-V on a cluster": 5.3}, "spread_in_decades": 1.2}]}]}, "notes": ["Where two minima follow each other on the path, the saddle between them wasn't located. They can differ in conformation or in bonding.", "Si112–O111 parted between intermediate 1 and the path's end, along a rough scan that rose by 0.01 eV at most and stayed below the highest saddle.", "A separate search over sites and conformers found no product of this equation alone that lies more than 0.05 eV below this path's.", "CCSD(T) on a cluster gave no energy for the adsorbed complex. That calculation wasn't run.", "ωB97M-V on a cluster gave no energy for the adsorbed complex. That calculation wasn't run."], "states": {"about": "All of these are r²SCAN+rVV10's, unless a key names another method. An atom's number is its place in the cell, and a bonded neighbour is any atom within about 1.3 times the sum of the covalent radii, which at a saddle can be a mere contact. Energies count from the surface before the step, with any arriving gas far away. An imaginary wavenumber is from DFT's curvature along a direction that the optimiser's model gave, so its size is roughly a lower limit. Stiff vibrations are the harmonic ones above 1300 cm⁻¹, of the atoms around the reacting bonds alone. A slab's gap and edges are those of the whole thin slab at its k-points, surface states and underside included, so they aren't the material's own. Where a molecule has no bound empty level, its LUMO is a state of its box. The dipole is the whole cell's, and is positive where its positive end is on top. Bader's charges are from VASP's smooth valence density, in basins that critic2 found, and in tests lay up to 0.23 e from those of our DFT code (about 6% of Si's, and 10% of H's). ", "in_order": [{"state": "the surface before the step", "is": "a minimum", "lengths_Å": {"Si112–O111": 1.62}, "bonded_neighbours_Å": {"O111": "Si81 1.61, Si112 1.62", "Si112": "F121 1.62, O111 1.62, C113 1.84, C117 1.84"}, "bader_charges_e": {"O111": -1.63, "Si112": 3.02}, "gap_eV": {"r²SCAN+rVV10": 6.45, "HSE06-D3(BJ)": 7.3}, "band_edges_from_the_vacuum_eV": {"r²SCAN+rVV10": {"highest_filled": -7.69, "lowest_empty": -1.24}, "HSE06-D3(BJ)": {"highest_filled": -8.4, "lowest_empty": -1.1}}, "dipole_e_Å": 0.22, "angles_deg": {"Si112–O111–Si81": 149}}, {"state": "the arriving gas", "is": "a molecule of HF", "lengths_Å": {"F122–H123": 0.92}, "stiff_vibrations_per_cm": [4055], "bonded_neighbours_Å": {"F122": "H123 0.92", "H123": "F122 0.92"}, "bader_charges_e": {"F122": -0.77, "H123": 0.77}, "homo_lumo_gap_eV": {"r²SCAN+rVV10": 9.72, "HSE06-D3(BJ)": 10.73}}, {"state": "the adsorbed complex", "is": "a minimum off the path, the lowest that was found with the gas whole, which may lie at another site", "energy_eV": -0.8, "lengths_Å": {"F122–H123": 0.99, "H123–O98": 1.48, "F122–H108": 1.77}, "bonded_neighbours_Å": {"O98": "H102 0.98, Si74 1.65", "H108": "O105 0.97", "F122": "H123 0.99", "H123": "F122 0.99"}, "bader_charges_e": {"O98": -1.48, "H108": 0.71, "F122": -0.8, "H123": 0.75, "sum over the atoms from the gas": -0.04}, "gap_eV": {"r²SCAN+rVV10": 6.47, "HSE06-D3(BJ)": 7.33}, "dipole_e_Å": 0.17}, {"state": "the path's start", "is": "a minimum", "energy_eV": -0.39, "lengths_Å": {"Si112–F122": 3.23, "O111–H123": 1.65, "F122–H123": 0.95, "Si112–O111": 1.66}}, {"state": "the saddle", "is": "a saddle", "energy_eV": 0.52, "lengths_Å": {"Si112–F122": 1.92, "O111–H123": 1.11, "F122–H123": 1.27, "Si112–O111": 1.79}, "angles_deg": {"H123–F122–Si112": 74, "O111–Si112–F122": 71, "F122–H123–O111": 131, "Si112–O111–H123": 83}, "imaginary_wavenumber_per_cm": 535, "bonded_neighbours_Å": {"O111": "H123 1.11, Si81 1.66, Si112 1.79", "Si112": "F121 1.70, F122 1.92, O111 1.79, C113 1.84, C117 1.85", "F122": "H123 1.27, Si112 1.92", "H123": "O111 1.11, F122 1.27"}, "bader_charges_e": {"O111": -1.56, "Si112": 3.0, "F122": -0.81, "H123": 0.69}, "gap_eV": {"r²SCAN+rVV10": 6.45, "HSE06-D3(BJ)": 7.34}, "dipole_e_Å": -0.02}, {"state": "intermediate 1", "is": "a minimum", "energy_eV": 0.3, "lengths_Å": {"Si112–F122": 1.67, "O111–H123": 0.97, "F122–H123": 1.92, "Si112–O111": 1.98}}, {"state": "the path's end", "is": "a minimum", "energy_eV": -0.56, "lengths_Å": {"Si112–F122": 1.59, "O111–H123": 0.96, "F122–H123": 3.94, "Si112–O111": 3.6}, "bonded_neighbours_Å": {"O111": "H123 0.96, Si81 1.62", "Si112": "F122 1.59, F121 1.62, C117 1.83, C113 1.84", "F122": "Si112 1.59", "H123": "O111 0.96"}, "bader_charges_e": {"O111": -1.48, "Si112": 3.02, "F122": -0.85, "H123": 0.69}, "gap_eV": {"r²SCAN+rVV10": 6.59, "HSE06-D3(BJ)": 7.46}, "dipole_e_Å": 0.05}, {"state": "the surface after the step", "is": "a minimum", "lengths_Å": {"O111–H123": 0.97}, "stiff_vibrations_per_cm": [3760], "bonded_neighbours_Å": {"O111": "H123 0.97, Si81 1.63", "H123": "O111 0.97"}, "bader_charges_e": {"O111": -1.48, "H123": 0.68}, "gap_eV": {"r²SCAN+rVV10": 6.71, "HSE06-D3(BJ)": 7.75}, "band_edges_from_the_vacuum_eV": {"r²SCAN+rVV10": {"highest_filled": -8.3, "lowest_empty": -1.59}, "HSE06-D3(BJ)": {"highest_filled": -9.19, "lowest_empty": -1.44}}, "dipole_e_Å": -0.09}, {"state": "the leaving gas", "is": "a molecule of SiC₂H₆F₂", "lengths_Å": {"Si112–F122": 1.6}, "bonded_neighbours_Å": {"Si112": "F121 1.59, F122 1.60, C117 1.84, C113 1.84", "F122": "Si112 1.60"}, "bader_charges_e": {"Si112": 3.04, "F122": -0.85}, "homo_lumo_gap_eV": {"r²SCAN+rVV10": 7.63, "HSE06-D3(BJ)": 8.0}}]}, "structures": {"about": "Positions in Å of the reacting groups and the atoms that hold them, with the vacuum along +z. The minima and saddles are r²SCAN+rVV10's. The slab is periodic in its plane, so two bonded atoms may be printed a cell apart.", "the path's start": "Si81 5.11 12.32 12.79; O111 4.91 11.72 14.30; Si112 4.17 12.11 15.73; C113 3.38 10.62 16.43; H114 4.14 9.91 16.77; H115 2.73 10.87 17.27; H116 2.77 10.12 15.67; C117 5.39 12.98 16.80; H118 4.94 13.26 17.76; H119 6.24 12.33 17.00; H120 5.76 13.88 16.31; F121 3.02 13.20 15.35; F122 6.38 9.81 15.24; H123 5.93 10.51 14.78", "the saddle": "Si81 5.09 12.35 12.72; O111 4.93 11.64 14.20; Si112 4.19 11.78 15.83; C113 3.23 10.32 16.39; H114 3.68 9.88 17.28; H115 2.18 10.56 16.59; H116 3.26 9.55 15.61; C117 4.87 13.11 16.92; H118 4.07 13.73 17.33; H119 5.46 12.69 17.73; H120 5.53 13.77 16.34; F121 2.92 12.68 15.15; F122 5.82 10.77 15.98; H123 5.71 11.06 14.76", "the path's end": "Si81 5.03 12.26 12.75; O111 4.75 11.55 14.18; Si112 3.69 14.07 16.51; C113 2.62 15.12 17.57; H114 3.22 15.68 18.30; H115 2.07 15.85 16.96; H116 1.90 14.52 18.12; C117 4.94 14.94 15.49; H118 4.46 15.47 14.66; H119 5.49 15.68 16.09; H120 5.67 14.24 15.07; F121 2.70 13.24 15.53; F122 4.39 12.95 17.41; H123 5.03 10.63 14.29"}, "notes_on_the_results": {"doubts": ["The path's start lies 0.41 eV above the adsorbed complex. No path up to it was converged, so a higher saddle may lie there."]}, "run_times": ["relaxations with the learned potential PET-MAD and D3(BJ) (121 atoms): 168 s on 8 vCPUs (Intel Xeon).", "search for the step's paths with the learned potential PET-MAD and D3(BJ) (123 atoms): 4,195 s on 16 vCPUs (Intel Xeon).", "starts for a second search with the learned potential PET-MAD and D3(BJ) (123 atoms): 653 s on 8 vCPUs (AMD EPYC).", "searches for saddles and their ends with a learned potential, and not DFT (123 atoms): 62 s on one shared H100.", "single points on a second search's paths with the learned potential PET-MAD and D3(BJ) (123 atoms): 126 s on 4 vCPUs (Intel Xeon).", "search for the lowest product with the learned potential PET-MAD and D3(BJ) (123 atoms): 421 s on 16 vCPUs (AMD EPYC).", "first guesses at the step's saddles with the learned potential PET-MAD and D3(BJ) (123 atoms): 513 s on 16 vCPUs (AMD EPYC).", "relaxations with a learned potential, and not DFT (112 atoms): 28 s on one shared H100.", "checks of the proposed structures with the learned potential PET-MAD and D3(BJ) (123 atoms): 55 s on 8 vCPUs (Intel Xeon).", "single points of a molecule or a capped cluster in HSE06-D3(BJ), ωB97M-V, r²SCAN+rVV10, in a triple-zeta basis, in PySCF, 6 runs (2 to 17 atoms): 10 to 128 s each on 8 vCPUs (AMD EPYC).", "CCSD(T) of a molecule or a capped cluster in a triple-zeta basis, with MP2 in a quadruple-zeta one, in PySCF, 4 runs (2 to 15 atoms): 10 to 218 s each on 8 vCPUs (AMD EPYC).", "CCSD(T) of a molecule or a capped cluster in a triple-zeta basis, with MP2 in a quadruple-zeta one, in PySCF, 2 runs (17 atoms): 165 to 212 s each on 16 vCPUs (AMD EPYC, Intel Xeon)."]}